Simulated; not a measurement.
{"formula": "Pd4Ge", "space_group": "P-1", "property": "orbital make-up of the electronic states", "method": {"name": "r²SCAN, with Löwdin's projections of the states", "program": "our DFT code", "known_error": "In our tests on 61 crystals, our DFT code and VASP agreed within 0.05 eV on a centre and 1 point on a share nine times in ten, but another choice of orbitals often changes a share by 10 to 60% of itself, and typically moves a centre by 0.1 eV, or by 0.3 for an early metal's d and 0.7 for a metal's p."}, "notes": ["Our DFT code projects the states on free atoms' orbitals, made orthogonal by Löwdin's method, and our own script averages over energy, so counts and shares are approximate.", "A shell's centre is the mean energy of the middle 80% of its filled states, over all its element's atoms, and its marks are the means around their 10% and 90% points. Its count includes its share of the bonds, so a formally empty shell has one too.", "Energies are from the Fermi level, and states are counted down to −12 eV, or −17 for Ge 4s and Ge 4p. A shell may have gaps between its marks, so its centre is a mean and needn't be a level. Weight in a distant band can pull a mark far out, and the centre too.", "Densities of states are of both spins, and are converged to about 5%, except beside narrow peaks and in dips. Those at the Fermi level are averaged over about 0.1 eV, so beside a steep edge they take in its tail.", "The rest of the states lies in shells that aren't named, such as most elements' outer s, or in no orbital, as between the atoms. Most metals' empty p shells aren't projected on, so their neighbours' counts and shares take in part of that weight."], "structure": {"cell": {"a": 5.266, "b": 5.292, "c": 6.557, "alpha": 66.78, "beta": 78.36, "gamma": 62.85}, "sites": [["Pd", "2i", 0.0045, 0.1822, 0.0999], ["Pd", "2i", 0.1677, 0.4194, 0.3252], ["Pd", "2i", 0.2926, 0.787, 0.4976], ["Pd", "2i", 0.4762, 0.3026, 0.9208], ["Ge", "2i", 0.2926, 0.101, 0.7213]], "relaxed_in": "r²SCAN", "starting_structure": "a calculated one from the Alexandria database"}, "values": {"filled_shells": {"Pd 4d": {"electrons_per_atom": 9.3, "centre_eV": -2.78, "lower_mark_eV": -4.9, "upper_mark_eV": -0.9}, "Ge 4s": {"electrons_per_atom": 1.4, "centre_eV": -9.46, "lower_mark_eV": -10.5, "upper_mark_eV": -2.8}, "Ge 4p": {"electrons_per_atom": 2.6, "centre_eV": -4.4, "lower_mark_eV": -6.0, "upper_mark_eV": -1.2}}, "states_at_the_fermi_level_per_eV_per_atom": 0.47, "mean_states_per_eV_per_atom_in_ranges_from_the_fermi_level": {"−1.5 to 0 eV": 1.25, "−0.3 to 0 eV": 0.5, "0 to 0.3 eV": 0.44, "0 to 1.5 eV": 0.36}, "shares_at_the_fermi_level_percent": {"Pd 4d": 64, "Ge 4p": 16, "Ge 4s": 5, "the rest": 15}, "states_at_the_fermi_level_per_eV_per_atom_of_its_element": {"Pd 4d": 0.38, "Ge 4s": 0.12, "Ge 4p": 0.39}}, "ground_state": {"method": "r²SCAN", "program": "our DFT code", "energy_above_hull_meV_per_atom": 26, "magnetic_order": "none"}, "notes_on_the_results": {"notes": ["Within 1.5 eV of the Fermi level the density of states, per eV and atom and averaged over about 0.1 eV, is highest (1.99) at −0.90 eV. Within 1.5 eV of the Fermi level it is lowest (0.32) at +1.20 eV."]}, "run_times": {"this_property": ["Our DFT code, r²SCAN single point with density of states (10 atoms, 384 k-points, 2,310-point k-mesh for the density of states): 2.2 min on 16 vCPUs (AMD EPYC)."]}}